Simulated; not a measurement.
{"formula": "Sc3SbTe3", "space_group": "I4_132", "property": "shifts of the vibrations at Γ with pressure", "method": {"name": "harmonic modes at Γ, from force constants by displacements in r²SCAN+rVV10, in cells with 2% less and more volume, with the shape and atoms relaxed", "program": "The DFT code, with our own scripts for the modes and their slopes", "known_error": "In our only test on a metal, Sb, the slope was nearly twice the measured one, while in 14 insulators without moments, half of 62 measured slopes, all under 10 cm⁻¹ per GPa, were met within 0.4."}, "notes": ["A Grüneisen parameter is −d ln ν/d ln V, and a slope is that times the frequency over the bulk modulus, both at zero pressure and 0 K.", "In our tests, two codes' Grüneisen parameters differed by up to 0.15 for lines above 170 cm⁻¹, and mostly by up to 0.4 for those from 90 to 150, and none under 90 was compared. For a line near 90 cm⁻¹ that pressure softens fast, they were −5.9 and −4.4.", "In our tests on 20 non-magnetic metals in r²SCAN, 1.5 times the k-points along each axis changed the highest line's Grüneisen parameter by 3% or less in 18, and by 10 and 14% in the other two.", "The k-points can move a metal's low modes far: in our tests a denser mesh raised one by half in one metal, and made a large imaginary one real in another.", "The values leave out spin–orbit coupling."], "caution": "Some of these results are doubtful; see the notes after them.", "values": {"highest_mode_slope_cm-1_per_GPa": 3.0, "highest_mode_gruneisen_parameter": 0.62, "least_gruneisen_parameter_of_modes_from_50_cm-1": 0.1, "modes": [{"frequency_cm-1": 60, "symmetry": "T1", "allowed_in": "infrared", "gruneisen_parameter": 0.7, "slope_cm-1_per_GPa": 0.8, "kinetic_energy_and_motion": "Te 85%"}, {"frequency_cm-1": 63, "symmetry": "T2", "allowed_in": "Raman", "gruneisen_parameter": 0.6, "slope_cm-1_per_GPa": 0.7, "kinetic_energy_and_motion": "Te 85%"}, {"frequency_cm-1": 66, "symmetry": "E", "allowed_in": "Raman", "gruneisen_parameter": 0.6, "slope_cm-1_per_GPa": 0.8, "kinetic_energy_and_motion": "Te 69%, Sc 18%"}, {"frequency_cm-1": 66, "symmetry": "T1", "allowed_in": "infrared", "gruneisen_parameter": 0.3, "slope_cm-1_per_GPa": 0.5, "kinetic_energy_and_motion": "Te 60%, Sc 21%, Sb 19%"}, {"frequency_cm-1": 68, "symmetry": "A2", "allowed_in": "neither Raman nor infrared", "gruneisen_parameter": 0.5, "slope_cm-1_per_GPa": 0.7, "kinetic_energy_and_motion": "Te 74%, Sc 17%"}, {"frequency_cm-1": 71, "symmetry": "T2", "allowed_in": "Raman", "gruneisen_parameter": 0.3, "slope_cm-1_per_GPa": 0.4, "kinetic_energy_and_motion": "Te 38%, Sb 35%, Sc 27%"}, {"frequency_cm-1": 75, "symmetry": "T1", "allowed_in": "infrared", "gruneisen_parameter": 0.1, "slope_cm-1_per_GPa": 0.2, "kinetic_energy_and_motion": "Te 39%, Sb 33%, Sc 28%"}, {"frequency_cm-1": 84, "symmetry": "A2", "allowed_in": "neither Raman nor infrared", "gruneisen_parameter": 0.1, "slope_cm-1_per_GPa": 0.1, "kinetic_energy_and_motion": "Sb 36%, Sc 34%, Te 31%"}, {"frequency_cm-1": 84, "symmetry": "E", "allowed_in": "Raman", "gruneisen_parameter": 0.2, "slope_cm-1_per_GPa": 0.3, "kinetic_energy_and_motion": "Te 46%, Sc 29%, Sb 25%"}, {"frequency_cm-1": 95, "symmetry": "T1", "allowed_in": "infrared", "gruneisen_parameter": 0.6, "slope_cm-1_per_GPa": 1.1, "kinetic_energy_and_motion": "Te 97%"}, {"frequency_cm-1": 96, "symmetry": "E", "allowed_in": "Raman", "gruneisen_parameter": 0.5, "slope_cm-1_per_GPa": 1.0, "kinetic_energy_and_motion": "Te 98%"}, {"frequency_cm-1": 99, "symmetry": "T2", "allowed_in": "Raman", "gruneisen_parameter": 0.7, "slope_cm-1_per_GPa": 1.4, "kinetic_energy_and_motion": "Te 97%"}, {"frequency_cm-1": 110, "symmetry": "A1", "allowed_in": "Raman", "gruneisen_parameter": 0.9, "slope_cm-1_per_GPa": 2.1, "kinetic_energy_and_motion": "Te 99%"}, {"frequency_cm-1": 110, "symmetry": "T2", "allowed_in": "Raman", "gruneisen_parameter": 0.8, "slope_cm-1_per_GPa": 1.8, "kinetic_energy_and_motion": "Te 99%"}, {"frequency_cm-1": 122, "symmetry": "T1", "allowed_in": "infrared", "gruneisen_parameter": 1.9, "slope_cm-1_per_GPa": 4.7, "kinetic_energy_and_motion": "Te 54%, Sb 42%"}, {"frequency_cm-1": 123, "symmetry": "A2", "allowed_in": "neither Raman nor infrared", "gruneisen_parameter": 1.7, "slope_cm-1_per_GPa": 4.3, "kinetic_energy_and_motion": "Te 66%, Sb 34%"}, {"frequency_cm-1": 141, "symmetry": "T2", "allowed_in": "Raman", "gruneisen_parameter": 1.5, "slope_cm-1_per_GPa": 4.2, "kinetic_energy_and_motion": "Te 55%, Sb 43%"}, {"frequency_cm-1": 141, "symmetry": "T1", "allowed_in": "infrared", "gruneisen_parameter": 1.4, "slope_cm-1_per_GPa": 4.1, "kinetic_energy_and_motion": "Te 53%, Sb 45%"}, {"frequency_cm-1": 143, "symmetry": "E", "allowed_in": "Raman", "gruneisen_parameter": 1.4, "slope_cm-1_per_GPa": 4.0, "kinetic_energy_and_motion": "Te 59%, Sb 41%"}, {"frequency_cm-1": 163, "symmetry": "T1", "allowed_in": "infrared", "gruneisen_parameter": 2.0, "slope_cm-1_per_GPa": 6.5, "kinetic_energy_and_motion": "Sc 92%; stretches Sc–Te"}, {"frequency_cm-1": 164, "symmetry": "T2", "allowed_in": "Raman", "gruneisen_parameter": 2.0, "slope_cm-1_per_GPa": 6.6, "kinetic_energy_and_motion": "Sc 94%; stretches Sc–Te"}, {"frequency_cm-1": 169, "symmetry": "E", "allowed_in": "Raman", "gruneisen_parameter": 2.1, "slope_cm-1_per_GPa": 7.1, "kinetic_energy_and_motion": "Sc 94%; stretches Sc–Te"}, {"frequency_cm-1": 178, "symmetry": "T1", "allowed_in": "infrared", "gruneisen_parameter": 1.18, "slope_cm-1_per_GPa": 4.2, "kinetic_energy_and_motion": "Sc 82%; stretches Sc–Te"}, {"frequency_cm-1": 189, "symmetry": "A2", "allowed_in": "neither Raman nor infrared", "gruneisen_parameter": 1.15, "slope_cm-1_per_GPa": 4.4, "kinetic_energy_and_motion": "Sc 81%; stretches Sc–Te"}, {"frequency_cm-1": 190, "symmetry": "T1", "allowed_in": "infrared", "gruneisen_parameter": 2.19, "slope_cm-1_per_GPa": 8.4, "kinetic_energy_and_motion": "Sc 72%, Sb 16%; stretches Sc–Te and Sc–Sb"}, {"frequency_cm-1": 190, "symmetry": "T2", "allowed_in": "Raman", "gruneisen_parameter": 2.45, "slope_cm-1_per_GPa": 9.4, "kinetic_energy_and_motion": "Sc 73%, Sb 18%; stretches Sc–Sb and Sc–Te"}, {"frequency_cm-1": 198, "symmetry": "T1", "allowed_in": "infrared", "gruneisen_parameter": 2.28, "slope_cm-1_per_GPa": 9.1, "kinetic_energy_and_motion": "Sc 75%; stretches Sc–Te and Sc–Sb"}, {"frequency_cm-1": 198, "symmetry": "A2", "allowed_in": "neither Raman nor infrared", "gruneisen_parameter": 2.35, "slope_cm-1_per_GPa": 9.4, "kinetic_energy_and_motion": "Sc 68%, Te 17%, Sb 15%; stretches Sc–Te and Sc–Sb"}, {"frequency_cm-1": 199, "symmetry": "E", "allowed_in": "Raman", "gruneisen_parameter": 2.57, "slope_cm-1_per_GPa": 10.3, "kinetic_energy_and_motion": "Sc 67%, Sb 19%; stretches Sc–Sb and Sc–Te"}, {"frequency_cm-1": 229, "symmetry": "A1", "allowed_in": "Raman", "gruneisen_parameter": 1.51, "slope_cm-1_per_GPa": 7.0, "kinetic_energy_and_motion": "Sc 99%; stretches Sc–Sb and Sc–Te"}, {"frequency_cm-1": 231, "symmetry": "T2", "allowed_in": "Raman", "gruneisen_parameter": 1.37, "slope_cm-1_per_GPa": 6.4, "kinetic_energy_and_motion": "Sc 98%; stretches Sc–Te and Sc–Sb"}, {"frequency_cm-1": 231, "symmetry": "T2", "allowed_in": "Raman", "gruneisen_parameter": 0.74, "slope_cm-1_per_GPa": 3.5, "kinetic_energy_and_motion": "Sc 91%; stretches Sc–Te"}, {"frequency_cm-1": 233, "symmetry": "T1", "allowed_in": "infrared", "gruneisen_parameter": 0.65, "slope_cm-1_per_GPa": 3.1, "kinetic_energy_and_motion": "Sc 90%; stretches Sc–Te"}, {"frequency_cm-1": 236, "symmetry": "E", "allowed_in": "Raman", "gruneisen_parameter": 0.62, "slope_cm-1_per_GPa": 3.0, "kinetic_energy_and_motion": "Sc 91%; stretches Sc–Te"}], "bulk_modulus_GPa": 50}, "structure": {"cell": {"a": 11.675}, "sites": [["Sc", "24g", 0.125, 0.1261, 0.3761], ["Sb", "8a", 0.125, 0.125, 0.125], ["Te", "24h", 0.125, 0.3751, 0.8749]], "relaxed_in": "r²SCAN+rVV10", "starting_structure": "a calculated one from the Alexandria database"}, "ground_state": {"method": "r²SCAN+rVV10", "program": "dft", "energy_above_hull_meV_per_atom": 8, "magnetic_order": "none"}, "notes_on_the_results": {"notes": ["If it's really a metal, free electrons largely hide the infrared lines.", "A separate calculation of its harmonic spectrum, by frozen waves, found no imaginary mode at its own wavevectors.", "The remaining notes are on the crystal's structure and ground state.", "Spin–orbit coupling takes the ground state's density of states at the Fermi level from 0.06 to 0.08 per eV per atom."]}, "run_times": {"this_property": ["r²SCAN+rVV10 relaxation in a fixed cell, 3 runs (28 atoms, 5×5×5 k-mesh): from 52 s (2 steps) to 88 s (4 steps) on 16 vCPUs (Intel Xeon), summing to 3.5 min.", "r²SCAN+rVV10 finite-difference Γ-point phonons with their ground state, 3 runs (28 atoms, 5×5×5 k-mesh): 24 to 32 min each on 16 vCPUs (Intel Xeon), summing to 85 min.", "Together these used 24 vCPU-hours."]}}